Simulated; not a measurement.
{"film": "amorphous In–Ga–Zn oxide (In:Ga:Zn = 3:1:1)", "defect": "a proton", "series": "Protons in whole cells of amorphous In–Ga–Zn oxides, from film to film", "method": "Plane-wave PAW DFT in our DFT code, at the one k-point (¼, ¼, ¼) and at the film's own fixed lattice. r²SCAN found the structures, with the middle of a smooth cutoff at 330 eV in the searches and then at 540 eV. HSE06, DD-PBE0 and HISS are single points at those structures, at 510 eV. DD-PBE0 has 1/ε∞ = 0.26 of exact exchange, by the film's calculated ε∞, and HISS is a double range-separated hybrid. An even number of electrons was relaxed without spin, and then tested for a lower magnetic state in r²SCAN, but not in the hybrids. \"HSE06, relaxed\" has each structure converged again in HSE06. The search alone was at the k-point (½, ½, ½). A site is named by the metals about its O in the perfect film. The proton was relaxed from three starts on every O, and from more on the lower ones, with no anneal of the film. The hydride was relaxed in holes throughout the cell, and again about the lowest. A minimum or a hop wasn't kept if its atoms that move over 0.5 Å are 20 or more, and form a chain across the cell, and so join their own images. A glass can relax for good when it's disturbed. So at low or limiting minima the defect was undone and the film relaxed, and any gain of over 0.05 eV was added back there, and at each minimum that is nearer to that film than to the first. That test can miss a gain, so a low site may still owe some of its depth to one. It can also find a gain that a form hadn't taken, which puts that form too high. At −1, H was also searched throughout the cell as a hydroxyl beside two electrons that metals trap, mostly by drawing two metals together as the O between them made way. That search was at (¼, ¼, ¼), and passed over any form whose undoing left the glass itself lower. Each such form has its own correction for images. It had no hops, so how fast it arises is unknown. Hops between those minima were then tried in rounds, the likeliest to carry the flow first, by nudged elastic bands or from guessed saddles, and each saddle was converged and relaxed down both sides. It gets the lesser of their gains, and lies no lower than either. A converged elastic band also joins its own ends, at its top, and a low one that failed to was run longer, with twice the images. A band can step over a narrow saddle or a gain, or pass through a minimum or a hop that spans the cell, and so may join its ends too low. The search paired only minima whose O lie within 3.5 Å in the perfect film, and tried at most two hops between two O. But the film can shift two O together, so a last stage also allowed pairs whose O lie further apart, and any hop that was guessed to be low. It tried those that were likely to lower the way across, in up to six rounds. The long-range barrier is the top of the lowest way that was found from a site to its own periodic image, over the cell's lowest site, without the zero-point energy. The diffusivity D is that of one defect in equilibrium on the whole periodic network, as the mean of three axes. The search aims at the lowest way in any direction, so D is often that of one channel, which repeats from cell to cell. Rates are from harmonic transition-state theory with quantum modes and no thermal expansion, times Skodje and Truhlar's tunnelling factor for a parabolic barrier. A prefactor is one saddle's rate divided by exp(−barrier/kT), so it includes the zero-point energy, which the barrier leaves out. Every method's rate has r²SCAN's prefactor, in which any other mode within 15 cm⁻¹ of zero counts as 15. The modes are the whole cell's, at the search's settings. A site's share of the time includes its vibrations' free energy, and a rate from the lowest site counts only for that site's share. Only the sites and saddles that matter most were converged at 540 eV, and have their own hybrids and modes. The rest keep the search's energies, moved as those moved on average, though a hybrid can reorder them by a few tenths of an eV. A linear fit of ours, of the hybrids' energies to interatomic distances, then picked any further minima of charge +1 that a hybrid might put under the lowest, and up to three of those were converged too. One was passed over if it lay in another relaxed film, or if its own or a neighbour's undoing showed a gain in r²SCAN, or by that fit one of over half its depth in a hybrid. No value is the fit's. It also picked saddles to converge, where their assumed heights made a hybrid's way across seem too low or too high. A step's free energy is never taken as lower than that of either end. Where unconverged minima more than halved D in that way, the weightiest were converged too. A missed hop would make D too low, and a missed deeper site too high. A real film also has rarer and deeper sites than one cell, and other defects that trap, so fewer defects should move more slowly there. A formation energy has the Fermi level at the same method's conduction edge, with the atoms at rest, counts O from ½O₂ and H from ½H₂, and has Kumagai and Oba's correction for a charge's images, as the mean over the cell's converged structures at that charge. The level is the Fermi level at which the lowest forms that were found at the two charges tie, wherever they lie in the cell. It's counted from that edge, so one in the gap is negative. D at the edge is for the Fermi level at the conduction edge, if the proton freely becomes the cell's lowest hydride or, where that was searched, its lowest hydroxyl beside two trapped electrons, which are assumed not to move. It counts H's own three modes in each. A hydride can in fact hop, which may raise it by several decades where the (+1/−1) level is in the gap, while a lower form at −1 would lower it. In, Ga and Zn count as bonded to O within 2.65, 2.35 and 2.5 Å, and to H within 2.45, 2.2 and 2.25. A bond to O is broken or made if it passes that by 0.15 Å on both sides.", "film's_making": "The film is modelled by 8 cubic, periodic and stoichiometric cells of 168 atoms, with no surface and no hydrogen of their own. A learned potential cooled each from a melt, at 10 K/ps from 1,900 to 700 K, at no pressure. r²SCAN relaxed the cells to zero pressure, though a cube keeps a shear stress of about 1 GPa, and aged them: it put a vacancy (neutral, and +2) or a proton at each O, or a hydride beside each metal atom, relaxed, undid that and relaxed again, and kept any form that was over 0.04 eV lower with no O–O or metal–metal bond. A wider search can still find lower ones. A sputtered or ALD film isn't made so, and its structure may differ.", "known_errors": "In six cells of different compositions, r²SCAN's search went on with more starts at every O and about 70% more hops, but within its limits on which minima it pairs. That moved the barrier by at most 0.04 eV (3%), and D at 300 °C by at most 0.4 of a decade. An anneal by a learned potential, of 32 ps at up to 900 K, then led to a deeper site in two, by 0.12 and 0.18 eV (9 and 15% of the barrier, and about a decade in D), or in all six, by up to 0.5, if changes that span the cell count. In 14 cells the lowest site and the two weightiest saddles were converged again in a cell eight times as large, in r²SCAN at the lower cutoff and with no new search. The heights of 27 saddles moved by 0.12 eV (root mean square; 9% of the mean barrier), and by up to 0.3, while 1 didn't converge. None of those cells was of lowered density. Some of a site's depth in a hybrid may be a gain of the film's that r²SCAN lacks. The remaining tests were of single hops in such films. At the full cutoff and with opposite finite differences, 12 hops' r²SCAN prefactors moved by 0.08 of a decade (root mean square; 20%), but the harmonic approximation itself wasn't tested. At the same structures, 31 r²SCAN barriers differed in VASP by 0.05 eV (root mean square; 6%). Against the RPA at the same structures, 36 barriers of defects with H were on average 12% lower in r²SCAN, and 7 to 8% in HSE06 and DD-PBE0, while HISS's scattered by 12%. For 24 of bare vacancies, the root mean square difference was 5% in HSE06 and DD-PBE0, 10% in r²SCAN and 14% in HISS.", "lab_check": "For H⁺ in crystalline In₂O₃, HSE06's diffusivity at 450 °C was 6 times the measured one, within our bar of 30 times, but its activation energy was 44% (0.21 eV) too high, which misses our bar of 25%. In amorphous InGaZnO₄, HSE06's diffusivity (a geometric mean of eight cells) was off from four measured ones by a factor of 12 (from the logarithms' root mean square), within the bar of 30, being about 12 times too low at 100 °C and 19 times too high at 400. Its activation energy was 54% (0.44 eV) over the slope through those four, which misses the bar of 25%, and the other methods' were 46 to 68% over. The search was widened after the first comparison, in which HSE06 had a factor of 14 and 61%. The four are from one study, by way of a later paper's figure, of films rich in H whose ratio we took to be 1:1:1, and don't lie on one line: deuterium's slope up to 200 °C is 0.89 eV, and H's from 300 °C is 1.29. In crystalline ZnO, where we set no bar as measured slopes disagree, HSE06's diffusivity at 300 °C was about 85 times two measured ones, which traps may lower. Models of films' anneals and transistors' drift that were built on like calculations have missed their tests against measurements.", "cell": {"name": "cell 2", "atoms": "In42 Ga14 Zn14 O98", "side_Å": 12.91, "film's_density_g/cm³": 6.27, "defects_per_cm³": "5e+20"}, "search": "438 relaxations and 387 tried hops (27 of them in the last stage) gave 347 minima and 301 saddles that were kept. Of those, 8 sites and 21 tops were converged at 540 eV and kept, which in r²SCAN at 300 °C have 98% of the defect's time and 78% of the resistance. The main ones are given.", "lowest_sites": [{"site": "O 149 (In2Ga)", "hydrogen": [{"nearest_O_Å": 0.97, "next_O_Å": 2.17, "between_those_O_Å": 2.72, "nearest_O's_metals": "Ga at 2.16 Å (5 O), In at 2.22 Å (6 O), In at 2.36 Å (6 O)", "Bader_charge_e": 0.57}], "film's_change": {"furthest_move": "Ga by 0.34 Å"}, "over_the_lowest_eV": {"r²SCAN": 0.0, "HSE06": 0.0, "DD-PBE0": 0.0, "HISS": 0.02, "HSE06, relaxed": 0.0}, "share_of_the_defect's_time_in_r²SCAN": {"100 °C": "64%", "400 °C": "18%"}}, {"site": "O 149 (In2Ga)", "hydrogen": [{"nearest_O_Å": 0.977, "next_O_Å": 2.12, "between_those_O_Å": 3.0, "nearest_O's_metals": "In at 2.23 Å (6 O), In at 2.27 Å (6 O), In at 2.44 Å (7 O)", "Bader_charge_e": 0.57}], "film's_change": {"furthest_move": "O by 0.76 Å", "move_over_0.5_Å": "1 O, 1 Zn and 1 Ga", "bonds_broken": "1 Ga–O and 1 Zn–O", "bonds_made": "1 In–O and 1 Zn–O"}, "over_the_lowest_eV": {"r²SCAN": 0.06, "HSE06": 0.03, "DD-PBE0": 0.03, "HISS": 0.0, "HSE06, relaxed": 0.03}, "share_of_the_defect's_time_in_r²SCAN": {"100 °C": "4%", "400 °C": "3%"}}, {"site": "O 137 (In4)", "hydrogen": [{"nearest_O_Å": 0.966, "next_O_Å": 2.5, "between_those_O_Å": 3.36, "nearest_O's_metals": "In at 2.10 Å (6 O), Ga at 2.23 Å (5 O)", "Bader_charge_e": 0.57}], "film's_change": {"furthest_move": "O by 2.63 Å", "move_over_0.5_Å": "4 O", "bonds_broken": "4 In–O, 1 Ga–O and 2 Zn–O", "bonds_made": "2 In–O"}, "over_the_lowest_eV": {"r²SCAN": 0.21, "HSE06": 0.3, "DD-PBE0": 0.32, "HISS": 0.49, "HSE06, relaxed": 0.28}, "share_of_the_defect's_time_in_r²SCAN": {"100 °C": "14%", "400 °C": "46%"}}], "lowest_way_across_in_r²SCAN": {"steps": 16, "sites": "O 87 (In3Zn), O 141 (In2Zn), O 140 (In4), O 89 (In2Ga), O 149 (In2Ga), O 133 (In4), O 131 (In3Zn), O 87 (In3Zn)"}, "limiting_steps": [{"step": "the proton turns on its O", "top": "a saddle", "sites": ["In3Zn"], "H_moves_Å": 2.12, "film's_change": {"furthest_move": "O by 0.55 Å", "move_over_0.5_Å": "1 O", "bonds_broken": "1 In–O", "bonds_made": "1 In–O"}, "hydrogen": [{"nearest_O_Å": 0.963, "next_O_Å": 2.31, "between_those_O_Å": 2.89, "nearest_O's_metals": "In at 2.13 Å (6 O), In at 2.36 Å (7 O), In at 2.43 Å (6 O)", "Bader_charge_e": 0.52}], "atoms_within_3.5_Å_of_the_moving_H_xyz": "H 0.00 0.00 0.00; O 0.47 0.19 -0.82; Zn -0.42 -0.20 1.91; O -0.31 1.72 1.51; In -0.13 -1.42 -2.07; In 0.75 2.47 -0.27; O 0.35 -1.99 1.66; O -2.19 -0.96 1.18; O 2.51 1.53 0.42; O -2.17 -0.22 -2.10; In 2.87 -0.14 -0.97; O 1.54 -2.56 -0.95; O -2.45 2.04 -0.54; In -3.41 0.18 -0.27; O 1.72 -0.26 -2.97; O -0.35 2.67 -2.19; O 3.18 -0.86 1.11", "imaginary_wavenumber_cm⁻¹": 290, "over_the_lowest_site_eV": {"r²SCAN": 1.27, "HSE06": 1.32, "DD-PBE0": 1.32, "HISS": 1.38, "HSE06, relaxed": 1.31}, "prefactor_from_r²SCAN's_lowest_site_THz": {"100 °C": 120.0, "200 °C": 99.0, "300 °C": 90.0, "400 °C": 85.0}, "share_of_the_network's_resistance_in_r²SCAN": {"100 °C": "42%", "400 °C": "20%"}, "sets_the_barrier_in": ["r²SCAN"]}, {"step": "the proton moves to another O", "top": "a saddle", "sites": ["In3Zn", "In3Zn"], "H_moves_Å": 2.23, "film's_change": {"furthest_move": "O by 0.70 Å", "move_over_0.5_Å": "1 O", "bonds_made": "1 In–O"}, "hydrogen": [{"nearest_O_Å": 1.174, "next_O_Å": 1.29, "between_those_O_Å": 2.43, "nearest_O's_metals": "Zn at 1.96 Å (4 O), In at 2.13 Å (6 O), In at 2.27 Å (6 O)", "Bader_charge_e": 0.59}], "atoms_within_3.5_Å_of_the_moving_H_xyz": "H 0.00 0.00 0.00; O 1.02 0.06 -0.57; O -1.27 -0.14 0.20; In -0.78 0.49 -1.89; Zn 1.82 -0.93 0.91; O 0.61 -0.60 2.31; In -1.15 0.51 2.28; Zn -1.44 -2.16 -0.21; O -0.70 -1.63 -2.02; O -1.29 2.53 1.36; In 2.40 1.31 -1.60; O 1.87 -2.60 -0.25; O -1.49 2.47 -1.42; O 1.46 3.00 -0.65; In 1.52 -1.98 -2.33; O 0.98 0.82 -3.24", "imaginary_wavenumber_cm⁻¹": 931, "over_the_lowest_site_eV": {"r²SCAN": 1.38, "HSE06": 1.49, "DD-PBE0": 1.51, "HISS": 1.69, "HSE06, relaxed": 1.47}, "prefactor_from_r²SCAN's_lowest_site_THz": {"100 °C": 6000.0, "200 °C": 1900.0, "300 °C": 940.0, "400 °C": 600.0}, "share_of_the_network's_resistance_in_r²SCAN": {"100 °C": "11%", "400 °C": "6%"}}, {"step": "the proton moves to another O", "top": "a saddle", "sites": ["InZn2", "In4"], "H_moves_Å": 2.1, "film's_change": {"furthest_move": "O by 0.77 Å", "move_over_0.5_Å": "2 O and 1 Zn", "bonds_broken": "2 Zn–O", "bonds_made": "2 In–O and 1 Zn–O"}, "hydrogen": [{"nearest_O_Å": 1.189, "next_O_Å": 1.27, "between_those_O_Å": 2.41, "nearest_O's_metals": "Zn at 1.97 Å (4 O), Zn at 2.04 Å (4 O), In at 2.18 Å (5 O)", "Bader_charge_e": 0.6}], "atoms_within_3.5_Å_of_the_moving_H_xyz": "H 0.00 0.00 0.00; O 0.77 -0.78 -0.46; O -1.13 0.49 0.33; In -1.11 -1.79 0.00; Zn 1.75 0.83 -1.03; O 0.58 2.30 -0.61; In -0.04 2.16 1.51; O 1.59 1.05 2.25; In -1.46 2.24 -1.25; O -0.74 -2.14 2.06; Zn 2.41 -1.98 -0.66; In 0.40 -0.70 3.21; In -2.79 0.32 1.82; O -0.99 0.96 3.08; O -3.14 -1.44 0.40", "imaginary_wavenumber_cm⁻¹": 991, "over_the_lowest_site_eV": {"r²SCAN": 1.49, "HSE06": 1.53, "DD-PBE0": 1.55, "HISS": 1.68, "HSE06, relaxed": 1.51}, "prefactor_from_r²SCAN's_lowest_site_THz": {"100 °C": 11000.0, "200 °C": 3400.0, "300 °C": 1700.0, "400 °C": 1100.0}, "share_of_the_network's_resistance_in_r²SCAN": {"100 °C": "7%", "400 °C": "9%"}}, {"step": "the proton turns on its O", "top": "a saddle", "sites": ["In3Zn"], "H_moves_Å": 1.67, "film's_change": {"furthest_move": "In by 1.04 Å", "move_over_0.5_Å": "1 In and 1 O", "bonds_broken": "2 In–O and 1 Zn–O", "bonds_made": "1 In–O"}, "hydrogen": [{"nearest_O_Å": 0.977, "next_O_Å": 2.2, "between_those_O_Å": 2.8, "nearest_O's_metals": "In at 2.23 Å (6 O), In at 2.27 Å (6 O), In at 2.43 Å (6 O)", "Bader_charge_e": 0.57}], "atoms_within_3.5_Å_of_the_moving_H_xyz": "H 0.00 0.00 0.00; O -0.89 -0.35 -0.21; O 1.69 -0.53 -1.31; In -0.11 0.12 -2.30; In -1.01 -0.61 2.00; O 1.01 -1.04 1.83; Zn 2.19 -1.29 0.38; O -0.90 2.35 0.84; In -2.44 1.51 -0.35; O -0.97 2.07 -1.88; Zn -0.93 -2.86 -0.86; O -0.25 -2.05 -2.45; O 1.85 2.39 -1.09; O -2.89 0.28 1.52", "imaginary_wavenumber_cm⁻¹": 136, "over_the_lowest_site_eV": {"r²SCAN": 1.26, "HSE06": 1.3, "DD-PBE0": 1.31, "HISS": 1.38, "HSE06, relaxed": 1.29}, "prefactor_from_r²SCAN's_lowest_site_THz": {"100 °C": 66.0, "200 °C": 63.0, "300 °C": 61.0, "400 °C": 60.0}, "share_of_the_network's_resistance_in_r²SCAN": {"100 °C": "5%", "400 °C": "5%"}, "sets_the_barrier_in": ["HSE06", "DD-PBE0", "HISS", "HSE06, relaxed"]}], "long-range_barrier_eV": {"r²SCAN": 1.27, "HSE06": 1.3, "DD-PBE0": 1.31, "HISS": 1.38, "HSE06, relaxed": 1.29}, "its_range_across_methods": {"eV": 0.1, "percent_of_their_mean": 8}, "that_barrier_plus_the_lowest_site's_formation_energy_eV": {"r²SCAN": -0.22, "HSE06": -0.04, "DD-PBE0": 0.29, "HISS": 0.33, "HSE06, relaxed": -0.01}, "level_(+1/−1)_between_the_lowest_forms,_with_H⁻_alone_at_−1,_from_the_conduction_edge_eV": {"r²SCAN": 1.3, "HSE06": 1.09, "DD-PBE0": 0.75, "HISS": 0.65, "HSE06, relaxed": 1.05}, "that_level_with_the_lower_of_H⁻_and_a_hydroxyl_beside_two_trapped_electrons_eV": {"r²SCAN": 0.87, "HSE06": 0.76, "DD-PBE0": 0.46, "HISS": 0.6, "HSE06, relaxed": 0.68}, "methods_agree_on_that_one's_sign": true, "note_on_it": "In r²SCAN, HSE06 and HISS it rests on a shallow trap, whose electrons the band may take in a larger cell.", "diffusivity": {"100 °C": {"log10_of_D_in_cm²/s": {"r²SCAN": -17.5, "HSE06": -18.0, "DD-PBE0": -18.2, "HISS": -19.2, "HSE06, relaxed": -17.7}, "range_in_decades": 1.8, "log10_of_D_at_the_edge": "the same", "proton's_over_deuteron's_in_r²SCAN": 2.1}, "200 °C": {"log10_of_D_in_cm²/s": {"r²SCAN": -14.0, "HSE06": -14.4, "DD-PBE0": -14.5, "HISS": -15.4, "HSE06, relaxed": -14.1}, "range_in_decades": 1.3, "log10_of_D_at_the_edge": "the same", "proton's_over_deuteron's_in_r²SCAN": 1.9}, "300 °C": {"log10_of_D_in_cm²/s": {"r²SCAN": -11.9, "HSE06": -12.1, "DD-PBE0": -12.1, "HISS": -12.9, "HSE06, relaxed": -11.8}, "range_in_decades": 1.1, "log10_of_D_at_the_edge": "the same", "proton's_over_deuteron's_in_r²SCAN": 1.8}, "400 °C": {"log10_of_D_in_cm²/s": {"r²SCAN": -10.4, "HSE06": -10.5, "DD-PBE0": -10.5, "HISS": -11.1, "HSE06, relaxed": -10.2}, "range_in_decades": 0.9, "log10_of_D_at_the_edge": "the same", "proton's_over_deuteron's_in_r²SCAN": 1.7}}, "Arrhenius_fit_of_D": {"activation_energy_eV": {"r²SCAN": 1.18, "HSE06": 1.26, "DD-PBE0": 1.27, "HISS": 1.34, "HSE06, relaxed": 1.25}, "log10_of_D0_in_cm²/s": {"r²SCAN": -1.5, "HSE06": -1.0, "DD-PBE0": -1.0, "HISS": -1.1, "HSE06, relaxed": -0.8}}, "notes": ["The defect was undone at 101 minima of charge +1, and the film gained under 0.05 eV at each."], "run_times": ["rough r²SCAN relaxations of a search, in our DFT code, 72 runs (168 atoms): 46 to 189 s each on 4 vCPUs (AMD EPYC, Intel Xeon).", "rough r²SCAN searches for saddles, from guesses or nudged elastic bands, with their descents, in our DFT code, 120 runs (169 atoms): 615 to 3,553 s each on 4 vCPUs (AMD EPYC, Intel Xeon).", "rough r²SCAN searches for saddles, from guesses or nudged elastic bands, with their descents, in our DFT code, 27 runs (169 atoms): 85 to 915 s each on 8 vCPUs (AMD EPYC, Intel Xeon).", "rough r²SCAN nudged elastic bands with twice the images, and their saddles and descents, in our DFT code (169 atoms): 1,500 s on 8 vCPUs (Intel Xeon).", "rough r²SCAN relaxations of a search, in our DFT code, 35 runs (168 atoms): 28 to 129 s each on 8 vCPUs (AMD EPYC, Intel Xeon).", "r²SCAN relaxation and single point, in our DFT code, 6 runs (169 atoms): 16 to 20 s each on one H200.", "single points in HSE06, DD-PBE0, HISS, with the search for lower states, in our DFT code, 18 runs (169 atoms): 38 to 75 s each on one H200.", "HSE06 relaxation and single point, in our DFT code, 6 runs (169 atoms): 23 to 33 s each on one H200.", "the whole cell's rough r²SCAN force constants, by finite differences, in our DFT code, 18 runs (169 atoms): 134 to 199 s each on one H200.", "r²SCAN saddle search and single point, in our DFT code, 12 runs (169 atoms): 13 to 23 s each on one H200.", "HSE06 saddle search and single point, in our DFT code, 12 runs (169 atoms): 29 to 42 s each on one H200.", "the molecule H₂ in each method, in our DFT code (2 atoms): 46 s on one H200.", "r²SCAN relaxation and single point, in our DFT code, 2 runs (169 atoms): 177 to 569 s each on 8 vCPUs (AMD EPYC, Intel Xeon).", "single points in HSE06, DD-PBE0, HISS, with the search for lower states, in our DFT code, 11 runs (169 atoms): 39 to 62 s each on one H100.", "HSE06 relaxation and single point, in our DFT code, 2 runs (169 atoms): 26 s each on one H100.", "the whole cell's rough r²SCAN force constants, by finite differences, in our DFT code, 11 runs (169 atoms): 137 to 176 s each on one H100.", "r²SCAN saddle search and single point, in our DFT code, 9 runs (169 atoms): 216 to 966 s each on 8 vCPUs (AMD EPYC, Intel Xeon).", "HSE06 saddle search and single point, in our DFT code, 9 runs (169 atoms): 30 to 89 s each on one H100."]}